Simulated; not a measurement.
{"formula": "WMoSe4", "space_group": "P-3m1", "property": "lattice thermal conductivity", "of": {"temperature_K": 300}, "method": {"name": "the phonons' Boltzmann equation with three-phonon, four-phonon and isotope scattering, and wave-like tunnelling between branches, on forces from r²SCAN+rVV10", "program": "The DFT code, phono3py 4.13 and FourPhonon 1.3, with our own scripts for the force constants", "known_error": "In our test of r²SCAN+rVV10 near 300 K on 14 crystals of layers or chains, and none of molecules, it was typically a factor of 1.4 from the measured value, and mostly too high."}, "notes": ["W and Mo are ordered here on sites with like surroundings, over which a real sample may mix them at random. The conductivity is the ordered model's. Scattering by disorder is left out, so the disordered alloy's may be several times lower, above all where it mixes unlike masses.", "The conductivity is a mean over directions, for the perfect lattice as it is at 0 K, whether or not that survives to this temperature.", "The force constants were fitted to the forces in 90 randomly displaced supercells, with Born charges found by perturbation theory with r²SCAN.", "Across weak bonds the value is the least sure: in three layered crystals, other random supercells moved it by 11 to 24%, and the ratio of the best direction to the worst by up to 37%.", "The strongest bonds set the cubic forces' share, which says little of a loosely held atom.", "The carriers' medians are weighted by the heat that each mode carries, and that of the free path needn't be the product of the other two. These medians follow whichever modes still carry the heat, so more scattering can raise them.", "The carriers' speed along a direction is only its part that way, and the figures that name no direction are of the mean.", "Branches are counted from the lowest at each wavevector.", "The phonons' mesh has 675 wavevectors, and a listed mode's share of the heat is that of all its equivalent wavevectors together. The modes nearest Γ also stand for the longer waves that the mesh misses, so their shares, and those of the lowest frequencies, depend on the mesh.", "The grains' walls are taken to scatter every phonon.", "Wavevectors q are in the reciprocal axes of the conventional cell.", "The values leave out spin–orbit coupling."], "caution": "Some of these results are doubtful; see the notes after them.", "values": {"conductivity_W_per_m_K": 35, "conductivity_by_axis_W_per_m_K": {"a": 52, "b": 52, "c": 1.4}, "isotopically_pure_conductivity_W_per_m_K": 38, "conductivity_in_100_nm_grains_W_per_m_K": 15, "lattice_thermal_diffusivity_mm2_per_s": 19, "isochoric_heat_capacity_MJ_per_m3_K": 1.85, "heat_carriers": {"median_free_path_nm": 140, "median_speed_km_per_s": 2.7, "median_lifetime_ps": 44, "percent_of_heat_capacity_that_carries_half_the_heat": 3.7}, "heat_carriers_along_the_best_direction": {"median_speed_km_per_s": 2.4, "median_lifetime_ps": 44, "percent_of_heat_capacity_that_carries_half_the_heat": 2.2}, "heat_carriers_along_the_worst_direction": {"median_speed_km_per_s": 1.5, "median_lifetime_ps": 160, "percent_of_heat_capacity_that_carries_half_the_heat": 0.04}, "frequency_below_which_heat_is_carried_cm-1": {"50%": 70, "90%": 117}, "percent_of_heat_by_frequency_cm-1": {"0 to 20": 3, "20 to 40": 16, "40 to 60": 19, "60 to 80": 24, "80 to 100": 19, "100 to 120": 11, "120 to 140": 5, "over 140": 3}, "percent_of_heat_by_branch": {"1": 10, "2": 8, "3": 8, "4": 7, "5": 7, "6": 7, "7 to 36": 53}, "modes_that_carry_the_most_heat": [{"branch": 8, "at": "q = (1/15, 0, 0)", "equivalent_wavevectors": 6, "frequency_cm-1": 37, "speed_km_per_s": 4.3, "lifetime_ps": 120, "percent_of_heat": 2.3}, {"branch": 9, "at": "q = (1/15, 1/15, 1/3)", "equivalent_wavevectors": 12, "frequency_cm-1": 61, "speed_km_per_s": 4.0, "lifetime_ps": 71, "percent_of_heat": 1.6}, {"branch": 8, "at": "q = (0, 1/15, 1/3)", "equivalent_wavevectors": 6, "frequency_cm-1": 37, "speed_km_per_s": 3.9, "lifetime_ps": 100, "percent_of_heat": 1.4}, {"branch": 8, "at": "q = (1/15, 0, 1/3)", "equivalent_wavevectors": 6, "frequency_cm-1": 37, "speed_km_per_s": 3.8, "lifetime_ps": 100, "percent_of_heat": 1.3}, {"branch": 10, "at": "q = (1/15, 1/15, 1/3)", "equivalent_wavevectors": 12, "frequency_cm-1": 62, "speed_km_per_s": 3.8, "lifetime_ps": 72, "percent_of_heat": 1.2}, {"branch": 1, "at": "q = (1/15, 0, 0)", "equivalent_wavevectors": 6, "frequency_cm-1": 14, "speed_km_per_s": 2.0, "lifetime_ps": 160, "percent_of_heat": 1.1}, {"branch": 2, "at": "q = (1/15, 0, 0)", "equivalent_wavevectors": 6, "frequency_cm-1": 24, "speed_km_per_s": 2.9, "lifetime_ps": 110, "percent_of_heat": 0.9}, {"branch": 11, "at": "q = (1/15, 0, 0)", "equivalent_wavevectors": 6, "frequency_cm-1": 43, "speed_km_per_s": 3.9, "lifetime_ps": 81, "percent_of_heat": 0.8}], "heat_capacity_weighted_anharmonic_linewidth_percent_of_frequency": 0.25, "cubic_forces_at_classical_thermal_displacements_percent_of_harmonic": 12, "four_phonon_percent_of_heat_carrying_phonons_scattering": 2, "tunnelling_percent_of_conductivity": 0}, "structure": {"cell": {"a": 3.303, "c": 26.241}, "sites": [["W", "2d", "1/3", "2/3", 0.1252], ["Mo", "2d", "1/3", "2/3", 0.6247], ["Se", "2d", "1/3", "2/3", 0.3121], ["Se", "2d", "1/3", "2/3", 0.4384], ["Se", "2d", "1/3", "2/3", 0.8113], ["Se", "2d", "1/3", "2/3", 0.9382]], "relaxed_in": "r²SCAN+rVV10", "starting_structure": "a calculated one from the Alexandria database"}, "ground_state": {"method": "r²SCAN+rVV10", "program": "dft", "energy_above_hull_meV_per_atom": 1, "magnetic_order": "none"}, "notes_on_the_results": {"notes": ["The conductivity would be 3% higher without four-phonon scattering, and 18% lower in the relaxation-time approximation.", "Our own correction for the longest sound waves, which phono3py's mesh samples poorly, gives 5% of the conductivity.", "In its harmonic spectrum, by frozen waves, a mode at Γ or on the zone's boundary is too soft, beside the calculation's noise, to be sure of its frequency or that it's real.", "The remaining notes are on the crystal's structure and ground state.", "At its size, the gap in r²SCAN+rVV10 is typically 20 to 40% too narrow, by our tests, and can be under half the real one."]}, "run_times": {"this_property": ["Drawing of randomly displaced supercells: 1 s on 4 vCPUs (Intel Xeon).", "r²SCAN+rVV10 single point, 94 runs: from 10 s (36 atoms, 9 k-points) to 38 s (60 atoms, 12 k-points) on 16 vCPUs (AMD EPYC), summing to 31 min.", "r²SCAN DFPT permittivity and Born charges with their ground state (12 atoms, 144 k-points, 144-point k-mesh for the density and further k-points of its own for the field's response): 42 s on 16 vCPUs (AMD EPYC).", "phono3py and FourPhonon, phonon Boltzmann transport with three-phonon scattering and randomly sampled four-phonon processes, after a fit of force constants to given forces (12 atoms, 675 three-phonon q-points): 6.5 min on 16 vCPUs (AMD EPYC).", "Together these used 10 vCPU-hours."]}}